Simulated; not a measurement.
{"formula": "NdNiGe3", "space_group": "Cmmm", "property": "surface energy and work function", "of": {"face": "(0 0 1)", "terminations": ["NiGe2, with NdGe at 2.08 Å beneath it as cut", "NdGe, with NiGe2 at 2.08 Å beneath it as cut"]}, "method": {"name": "r²SCAN on a slab", "program": "our DFT code", "known_error": "In our r²SCAN tests, work functions were 0.2 eV too low on average and up to 0.7 (37 faces of 16 crystals), and five elements' mean surface energies within 21% of measurement; compounds' are untested."}, "notes": ["The slab has no spin, so any moment that Ni would take up at the face is left out.", "The surface stress is rough: in our test on one face of a metal, it went from 0.8 to 1.9 N/m with the mesh and the thickness.", "The cut breaks 17.8 Nd–Ge (3.11 to 3.27 Å), 8.9 Nd–Ni (3.21 Å) and 4.5 Ni–Ge (2.37 Å) bonds per nm², for the two new faces together.", "The slab's two sides differ, so its energy and stress are their means, and any pair of numbers is in the order of the terminations.", "The slab is bare and stoichiometric. A learned potential (PET-OMat) chose its cut and starting positions, from which r²SCAN relaxed it, with its middle held. A reconstruction may have been missed, and no other thickness was tried.", "The remaining notes are on the crystal's structure and ground state.", "Nd is calculated as trivalent, with its 4f electrons held in the core, so their moment and levels are left out. Its PAW file is pslibrary's, regenerated with an added f projector that was set by agreement with VASP."], "caution": "The crystal's structure or ground state is in some doubt; see the notes after the results.", "values": {"mean_surface_energy_J_per_m2": 1.4, "work_function_eV": [5.05, 3.35], "mean_tensile_surface_stress_averaged_over_directions_N_per_m": 1.5, "outer_atoms_move_out_from_slab_middle_A": [{"Ni": -0.17, "Ge": {"least": 0.03, "greatest": 0.22}}, {"Nd": -0.03, "Ge": 0.01}]}, "structure": {"cell": {"a": 4.131, "b": 21.706, "c": 4.167}, "sites": [["Nd", "4i", 0, 0.1682, 0], ["Ni", "4j", 0, 0.3917, 0.5], ["Ge", "4i", 0, 0.4433, 0], ["Ge", "4j", 0, 0.0567, 0.5], ["Ge", "4j", 0, 0.2842, 0.5]], "relaxed_in": "r²SCAN", "starting_structure": "a calculated one from the Materials Project", "slab": {"atoms": 30, "thickness_A": 12.5, "surface_cell": {"a": 4.13, "b": 11.05, "gamma": 100.8}}}, "ground_state": {"method": "r²SCAN", "program": "our DFT code", "energy_above_hull_meV_per_atom": 2, "magnetic_order_without_4f_moments": "none"}, "notes_on_the_results": {"notes": ["The remaining notes are on the crystal's structure and ground state.", "Learned potentials relaxed some other structures of this formula and put them higher, and DFT didn't calculate them, so one may still be lower."]}, "run_times": {"this_property": ["The learned potential PET-OMat, first guess at the structure, which DFT may not use (10 atoms): 12 s on 4 vCPUs (AMD EPYC).", "The learned potential PET-OMat, screening and relaxations of candidate slabs, 3 runs (at most 112 atoms): from 29 s (1 face) to 2.8 min (14 faces) on 16 vCPUs (AMD EPYC), summing to 4.0 min.", "Our DFT code, r²SCAN relaxation in a fixed cell, 3 runs (cell with vacuum): from 9 s (10 atoms, 81 k-points, 3 steps) to 3.1 min (40 atoms, 28 k-points, 6 steps) on 16 vCPUs (Intel Xeon), summing to 6.2 min.", "Our DFT code, r²SCAN single point, 4 runs: from 32 s (10 atoms, 1,120 k-points) to 2.6 min (30 atoms, 70 k-points, cell with vacuum) on 16 vCPUs (Intel Xeon), summing to 5.9 min.", "Our DFT code, r²SCAN single point, 2 runs (10 atoms): 79 s (1,092 k-points) and 85 s (182 k-points, cell with vacuum) on 4 vCPUs (Intel Xeon).", "Together these used 4.5 vCPU-hours.", "These runs were for 3 cuts of its faces together."]}}